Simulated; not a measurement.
{"material": "amorphous Hf₀.₇Lu₀.₃O₁.₈₅ on Si", "family": "amorphous insulators on silicon, germanium and other cubic channels", "design": {"channel": "Si", "host": "Hf", "guest": "Lu", "share": 0.3, "nitrogen": 0}, "what": "one cell of amorphous Hf₀.₇Lu₀.₃O₁.₈₅", "formula": "Hf24Lu10O63", "method": "Quenched from the melt with the learned potential PET-MAD, which also gave the vibrations, and relaxed with its cell in r²SCAN (our DFT code). The gap with vibrations is from one snapshot, so its difference from the gap at rest is noisy. A gap is at Γ. It passes over one filled level for every 20 anions, and up to as many empty ones that are spread over fewer than ten atoms. The optical permittivity is from r²SCAN in VASP.", "check_against_measurements": {"summary": "This method failed its check, against internal photoemission from one group on 12 channels and photoemission from seven groups on silicon. Between channels, a change in the insulator's conduction edge over the channel's valence edge was 0.68 eV off (root mean square), where 0.5 was allowed and predicting no change gives 0.70. A change of insulator was 0.69 eV off for electrons, against 0.64, and 0.87 for holes, against 0.92. Without silica, both were about twice as far off as predicting no change. Against internal photoemission, the conduction edges of insulators other than silica lay 0.5 eV too low on silicon, on average, and 0.5 eV too high on germanium. Barriers for holes were 0.7 eV too high on average, and Al₂O₃'s and HfO₂'s on silicon 0.9 to 2.3 eV too high. Nine of the alloy channels weren't compared, SiGe among them. The channel's gap, which the barrier for electrons subtracts, is unchecked, as are the density, the permittivity and the bonds.", "properties": {}}, "caveats": ["By our own rule, a cell is partly crystallised if its cations' strongest Bragg peak is over half a perfect crystal's. Glassy ones have 0.15 to 0.4 of it, and some lie between.", "The hybrid's gaps of these glasses can miss those of real films by about 2 eV either way. Silica's is 9.9 eV against a measured 8.9 (Afanas'ev and Stesmans, 2000)."], "quench_ps": 13.8, "partly_crystallised": false, "density_g_cm3": 8.635, "optical_permittivity_zz": 3.828, "gap_ev": {"r2scan": 4.477, "hse06": 5.54, "dielectric_dependent_pbe0": 6.393, "dielectric_dependent_pbe0_with_vibrations": 6.379}, "cations": {"Hf": {"anions_around": 6.042, "median_bond_angstrom": 2.091}, "Lu": {"anions_around": 6.6, "median_bond_angstrom": 2.245}}, "largest_force_left_ev_angstrom": 0.03, "structure_from_learned_potential": {"lattice_angstrom": [[11.034, 0.0, 0.0], [0.0, 11.034, 0.0], [0.0, 0.0, 11.034]], "sites_fractional": [["Hf", 0.0554, 0.5269, 0.5153], ["O", 0.2061, 0.3016, 0.1931], ["O", 0.1872, 0.9148, 0.8509], ["O", 0.1037, 0.0656, 0.1563], ["Hf", 0.2366, 0.0041, 0.0062], ["Hf", 0.9754, 0.5495, 0.0499], ["Lu", 0.384, 0.1965, 0.1683], ["Hf", 0.0741, 0.7858, 0.7835], ["O", 0.8631, 0.2922, 0.7725], ["O", 0.9746, 0.3938, 0.1471], ["O", 0.72, 0.7473, 0.618], ["Hf", 0.5656, 0.5978, 0.3013], ["O", 0.3976, 0.7717, 0.0002], ["O", 0.4054, 0.0086, 0.8978], ["O", 0.4204, 0.3717, 0.2812], ["Lu", 0.2581, 0.9393, 0.273], ["Hf", 0.2529, 0.4822, 0.2227], ["O", 0.2566, 0.7058, 0.8454], ["Hf", 0.5598, 0.6882, 0.0141], ["O", 0.14, 0.6896, 0.4404], ["O", 0.5061, 0.5517, 0.128], ["O", 0.9257, 0.6654, 0.5442], ["O", 0.9235, 0.1372, 0.9778], ["O", 0.7297, 0.6692, 0.3539], ["Lu", 0.3809, 0.3181, 0.6544], ["Hf", 0.7555, 0.4185, 0.8398], ["O", 0.7231, 0.3082, 0.9952], ["O", 0.354, 0.8702, 0.4285], ["Lu", 0.8537, 0.3635, 0.2973], ["Hf", 0.3278, 0.6901, 0.4565], ["Hf", 0.775, 0.7786, 0.191], ["O", 0.3684, 0.7393, 0.6474], ["O", 0.5124, 0.6801, 0.4585], ["O", 0.0766, 0.8791, 0.6192], ["Hf", 0.9991, 0.8065, 0.4592], ["Hf", 0.2789, 0.3532, 0.9298], ["O", 0.5976, 0.9789, 0.4661], ["Hf", 0.0452, 0.2896, 0.7601], ["O", 0.3652, 0.0129, 0.1293], ["O", 0.8857, 0.1933, 0.2004], ["Hf", 0.0778, 0.0568, 0.5523], ["O", 0.8577, 0.6234, 0.1496], ["O", 0.0127, 0.1146, 0.7126], ["O", 0.029, 0.1751, 0.4151], ["O", 0.726, 0.761, 0.0021], ["Lu", 0.8594, 0.0456, 0.8205], ["Hf", 0.5828, 0.3932, 0.076], ["O", 0.0578, 0.6886, 0.9486], ["O", 0.1475, 0.4488, 0.3726], ["O", 0.3214, 0.1174, 0.3371], ["O", 0.3117, 0.5135, 0.5498], ["O", 0.9229, 0.8267, 0.2974], ["Lu", 0.406, 0.0508, 0.4992], ["O", 0.1242, 0.6019, 0.1626], ["Hf", 0.7549, 0.5868, 0.5222], ["Hf", 0.2226, 0.694, 0.0318], ["O", 0.5573, 0.7659, 0.8218], ["O", 0.784, 0.9729, 0.1703], ["O", 0.4646, 0.9656, 0.6807], ["O", 0.0806, 0.3646, 0.9331], ["O", 0.6154, 0.4693, 0.4529], ["O", 0.9037, 0.8488, 0.8087], ["O", 0.079, 0.3751, 0.6095], ["O", 0.2791, 0.5079, 0.0335], ["O", 0.7353, 0.2264, 0.4115], ["Hf", 0.0457, 0.2319, 0.0821], ["O", 0.5136, 0.2427, 0.765], ["Hf", 0.7463, 0.1338, 0.0879], ["Hf", 0.5738, 0.3149, 0.3708], ["O", 0.1907, 0.8513, 0.1117], ["Hf", 0.5515, 0.0802, 0.8061], ["O", 0.2339, 0.2728, 0.7698], ["Hf", 0.389, 0.8409, 0.8199], ["O", 0.1078, 0.9499, 0.395], ["O", 0.7087, 0.0649, 0.6902], ["O", 0.6867, 0.0599, 0.9296], ["Lu", 0.5561, 0.8195, 0.5784], ["O", 0.8691, 0.5421, 0.895], ["O", 0.7274, 0.5248, 0.6958], ["Lu", 0.9551, 0.0249, 0.2789], ["O", 0.5912, 0.75, 0.1921], ["O", 0.4823, 0.2323, 0.5046], ["O", 0.8904, 0.4658, 0.4547], ["O", 0.3569, 0.6199, 0.2932], ["O", 0.3677, 0.4573, 0.799], ["O", 0.4348, 0.3067, 0.0144], ["Hf", 0.2841, 0.5866, 0.7115], ["O", 0.6205, 0.5203, 0.9362], ["O", 0.2173, 0.1834, 0.9936], ["Hf", 0.7359, 0.0755, 0.5129], ["O", 0.5938, 0.2097, 0.1842], ["O", 0.2381, 0.1441, 0.5593], ["Lu", 0.7591, 0.7084, 0.8089], ["O", 0.6756, 0.4296, 0.2381], ["O", 0.8899, 0.9867, 0.4876], ["Lu", 0.1941, 0.2597, 0.3949], ["O", 0.1066, 0.6178, 0.6874]]}, "structure_after_r2scan": {"lattice_angstrom": [[10.919, 0.14, -0.15], [0.14, 10.947, 0.241], [-0.15, 0.241, 11.337]], "sites_fractional": [["Hf", 0.0669, 0.5207, 0.5048], ["O", 0.2181, 0.3083, 0.1746], ["O", 0.2011, 0.9124, 0.8435], ["O", 0.1008, 0.0986, 0.2097], ["Hf", 0.2747, 0.9928, 0.9944], ["Hf", 0.9827, 0.55, 0.0549], ["Lu", 0.3956, 0.1887, 0.1665], ["Hf", 0.0771, 0.7927, 0.7822], ["O", 0.8581, 0.2893, 0.7934], ["O", 0.9799, 0.3913, 0.1549], ["O", 0.7317, 0.7469, 0.6181], ["Hf", 0.5718, 0.6023, 0.2994], ["O", 0.3983, 0.7817, 0.9917], ["O", 0.4237, 1.0, 0.8921], ["O", 0.4329, 0.3701, 0.2649], ["Lu", 0.2451, 0.9441, 0.2677], ["Hf", 0.2623, 0.4796, 0.2216], ["O", 0.2666, 0.6971, 0.8429], ["Hf", 0.5661, 0.6957, 0.0138], ["O", 0.1456, 0.6889, 0.4358], ["O", 0.5084, 0.5605, 0.129], ["O", 0.932, 0.6589, 0.5303], ["O", 0.9349, 0.1261, 0.9829], ["O", 0.7375, 0.668, 0.3532], ["Lu", 0.3327, 0.305, 0.6465], ["Hf", 0.7534, 0.4255, 0.8497], ["O", 0.7226, 0.3153, 0.0021], ["O", 0.3447, 0.8693, 0.425], ["Lu", 0.8588, 0.3514, 0.308], ["Hf", 0.3366, 0.6868, 0.4556], ["Hf", 0.7823, 0.7795, 0.1937], ["O", 0.3747, 0.7318, 0.6442], ["O", 0.5237, 0.6853, 0.4568], ["O", 0.0732, 0.8866, 0.6197], ["Hf", 0.007, 0.8081, 0.4633], ["Hf", 0.2742, 0.3449, 0.9374], ["O", 0.5895, 0.9772, 0.4715], ["Hf", 0.0419, 0.2902, 0.7695], ["O", 0.3794, 0.0022, 0.1375], ["O", 0.8735, 0.1959, 0.1915], ["Hf", 0.0623, 0.0667, 0.5517], ["O", 0.8705, 0.6274, 0.1517], ["O", 0.0013, 0.1229, 0.7056], ["O", 0.9942, 0.1897, 0.4182], ["O", 0.7318, 0.7659, 0.0018], ["Lu", 0.8593, 0.056, 0.8252], ["Hf", 0.5815, 0.3964, 0.0855], ["O", 0.0625, 0.6891, 0.945], ["O", 0.1539, 0.4314, 0.368], ["O", 0.3255, 0.114, 0.33], ["O", 0.2977, 0.5159, 0.5495], ["O", 0.9286, 0.8299, 0.3028], ["Lu", 0.3973, 0.0493, 0.4958], ["O", 0.134, 0.6079, 0.161], ["Hf", 0.7617, 0.5857, 0.5245], ["Hf", 0.2271, 0.6957, 0.0255], ["O", 0.565, 0.7669, 0.8173], ["O", 0.7801, 0.9717, 0.1698], ["O", 0.4572, 0.9645, 0.6752], ["O", 0.0777, 0.3609, 0.9381], ["O", 0.6176, 0.4711, 0.4552], ["O", 0.9054, 0.8567, 0.8076], ["O", 0.0942, 0.3934, 0.6357], ["O", 0.279, 0.5075, 0.0317], ["O", 0.7282, 0.2206, 0.4123], ["Hf", 0.0413, 0.2286, 0.0839], ["O", 0.4868, 0.2373, 0.7497], ["Hf", 0.7388, 0.1347, 0.0831], ["Hf", 0.569, 0.3207, 0.3843], ["O", 0.1922, 0.8611, 0.0996], ["Hf", 0.5515, 0.0817, 0.7924], ["O", 0.2212, 0.2406, 0.7909], ["Hf", 0.3911, 0.8363, 0.8068], ["O", 0.105, 0.9634, 0.4036], ["O", 0.7077, 0.0662, 0.6873], ["O", 0.6859, 0.0748, 0.921], ["Lu", 0.5587, 0.8134, 0.5841], ["O", 0.8692, 0.5456, 0.9038], ["O", 0.7336, 0.5236, 0.6975], ["Lu", 0.9363, 0.0314, 0.2906], ["O", 0.598, 0.7532, 0.1871], ["O", 0.468, 0.2356, 0.504], ["O", 0.8977, 0.4562, 0.4595], ["O", 0.366, 0.6129, 0.3009], ["O", 0.3354, 0.4388, 0.7937], ["O", 0.4383, 0.307, 0.0135], ["Hf", 0.2752, 0.5864, 0.7087], ["O", 0.6177, 0.5272, 0.9408], ["O", 0.2205, 0.1649, 0.01], ["Hf", 0.7285, 0.07, 0.5159], ["O", 0.5969, 0.204, 0.1751], ["O", 0.2244, 0.1539, 0.5454], ["Lu", 0.7662, 0.7141, 0.8131], ["O", 0.6776, 0.4274, 0.2454], ["O", 0.8825, 0.983, 0.4858], ["Lu", 0.1701, 0.2326, 0.3521], ["O", 0.102, 0.6359, 0.6861]]}, "run_times": ["r²SCAN and HSE06 on the channel's crystal in our DFT code (8 atoms): 26 s on 16 vCPUs (Intel Xeon).", "melt, quench and vibrations of the glass with PET-MAD, 6 runs (97 atoms): 1,562 to 2,015 s each on 4 vCPUs (AMD EPYC).", "r²SCAN relaxation of the glass in our DFT code, 6 runs (97 atoms): 125 to 621 s each on 16 vCPUs (AMD EPYC, Intel Xeon).", "levels of the glass in our DFT code, once with HSE06 and twice with dielectric-dependent PBE0, 6 runs (97 atoms): 399 to 731 s each on 16 vCPUs (AMD EPYC, Intel Xeon).", "melt and quench of the insulator on the channel with PET-MAD, 10 runs (218 atoms): 558 to 1,897 s each on 16 vCPUs (AMD EPYC, Intel Xeon).", "r²SCAN relaxation of the stack in our DFT code, 10 runs (218 atoms): 153 to 348 s each on 16 vCPUs (AMD EPYC, Intel Xeon)."]}